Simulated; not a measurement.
{"what": "the P 2p XPS line, atom by atom", "series": ["the P 2p line in this stack, by the atom's bonds and depth, with typical atoms of the commonest and the most unlike bondings"], "stack": "In₀.₅Ga₀.₅P on GaAs(001)", "model": "The clean cell has 192 atoms and is 11.3 × 11.3 Å in the plane. It repeats 18 Å of GaAs and 16 Å of In₀.₅Ga₀.₅P, with no vacuum. The cell is a coherent (001) superlattice of 18 Å of GaAs and 16 Å of In₀.₅Ga₀.₅P, with GaAs's r²SCAN lattice constant in the plane (a = 5.668 Å). The In₀.₅Ga₀.₅P is compressed by 0.2%. An alloy is ordered, so that each site's four neighbours have their sublattice's mean composition, and its band edges differ somewhat from a random one's. Both interfaces have Ga–P bonds. It was built from the ideal lattices, and r²SCAN relaxed its atoms and its period.", "method": "XPS binding energies by ΔSCF in VASP 6.6.1, with plane waves to 420 eV and PAW potentials, in the screened hybrid HSE06, the meta-GGA r²SCAN and the GGA PBEsol, each self-consistent. A binding energy is the total energy with one core electron taken from one atom, less the ground state's, with the atoms held. The valence electrons relax about the hole. The hole is spherical and has no spin, and the other core electrons are frozen, so there are no multiplets, spin–orbit splittings, satellites or widths. The structures were relaxed beforehand in our DFT code's HSE06. The runs have the one k-point (¼, ¼, ¼). The electron leaves the cell, and the hole's periodic images are removed by this study's own solution of Komsa and Pasquarello's model, with the layers' calculated optical permittivities. That leaves a lone hole at its nearest interface, with the thick layer on each side going on for ever, and with any layer of under 8.5 Å between them as it is. No layer has free carriers. The PAW files are As_GW, Ga_d, In_d and P_GW. VASP's warning from BRMIX comes once, as a charged cell's run starts from neutral atoms' densities, and is harmless there. Where mixing didn't settle, a run went on by direct minimisation, and any error from FEXCP is that first try's.", "known_errors": "Against measurements, this study's HSE06 values (r²SCAN's at metals) were off on average by 0.32 eV (28.4%) in 55 shifts of atoms at interfaces or defects (with the right sign in 50 of the 51 of 0.3 eV or more), 0.33 eV (12.1%) in 16 shifts between layers (with the right sign in 16 of the 16 of 0.3 eV or more) and 0.42 eV (42% of a typical shift of 1 eV) in 38 lines counted from another element's or from a metal's Fermi level. Our marks are 25% with nine right signs in ten for each of the first two groups, and 0.5 eV for the third. By those, the first misses. Without GeO₂'s values, whose miss led us to change Ge's PAW file, the first group was 0.29 eV (26.6%) off, and the first misses. 49 more measured values have no calculated one. A measured peak's assignment to a bonding is itself often inferred, and some were measured on another shell, as Ga's and Ge's 3d. As a test of the frozen core, HSE06's shifts between gas molecules were set against all-electron ΔSCF in PySCF: P 2p was, on average over 2 shifts, 0.44 eV (8%) too large. In r²SCAN, a cell of twice the area moved six shifts in three clean stacks by up to 0.04 eV (4% of a shift of 1 eV), and a 4 × 4 mesh of k-points by up to 0.01. A shift between two layers includes this model's interface dipole. Its error can only be judged from the band offsets, which have the functional's own error too.", "conventions": "A shift is positive where the binding energy is higher, and counts from a layer's mean line in the clean stack: P 2p from that of the In₀.₅Ga₀.₅P. A mean line is that of the layer's regular inner atoms, with their mean initial state and the mean screening of up to three of them. A shift's initial-state part is that of the core's Kohn–Sham level in the ground state, and its final-state part is the rest, which comes from how the hole is screened. Each binding energy is calculated as a difference from the same line in a gas, and put on an absolute scale by the measured P 2p₃/₂ at 136.87 eV in PH₃ (as given in Perry, J. Am. Chem. Soc., 97, 4899, 1975, on an old scale that is probably about 0.2 eV low). A shift uses no measured value. The valence edge of GaAs is its bulk's, at the layer's middle in the clean stack, in each functional's own bands, and a crystal's includes spin–orbit coupling. Its distance from this cell's last filled level is our DFT code's, with r²SCAN's for PBEsol. A measurement from the Fermi level is higher by that level's height over the edge. An IAO charge is an atom's charge in our DFT code's intrinsic atomic orbitals, in HSE06, without the hole. Atoms keep their numbers in the clean stack. A depth counts from the plane that divides two layers, which an interface's own atoms can lie on either side of. Interface 1 is the (001) interface of GaAs under In₀.₅Ga₀.₅P. Interface 2 is the (001) interface of In₀.₅Ga₀.₅P under GaAs.", "mean_lines": [{"line": "P 2p", "layer": "In₀.₅Ga₀.₅P", "inner_atoms": 32, "of_which_a_hole_counts_in_the_mean": 1, "shift_eV": "the zero", "P 2p₃/₂ binding energy from the valence edge of GaAs, eV": {"HSE06": 128.15, "r²SCAN": 128.3, "PBEsol": 128.66}, "standard_deviation_of_their_initial_state_shifts_in_PBEsol_eV": 0.0, "slope_of_the_layer's_initial_state_shifts_along_z_in_PBEsol_eV_per_nm": 0.0, "part of the line that is screening by the other layers, in the continuum model, eV": -0.01}], "atoms_with_a_hole": [{"atom": "P105", "place": "0.7 Å into the In₀.₅Ga₀.₅P from interface 1", "bonds_angstrom": {"Ga117": 2.387, "Ga97": 2.39, "Ga101": 2.404, "In113": 2.531}, "iao_charge": -0.18, "P 2p shift, eV": {"HSE06": 0.08, "r²SCAN": 0.09, "PBEsol": 0.08}, "parts_of_PBEsol's_shift_eV": {"initial_state": 0.09, "final_state": -0.01}}, {"atom": "P143", "place": "6.3 Å into the In₀.₅Ga₀.₅P from interface 1", "bonds_angstrom": {"Ga135": 2.384, "Ga152": 2.388, "In145": 2.525, "In130": 2.527}, "iao_charge": -0.23, "P 2p shift, eV": {"HSE06": 0.0, "r²SCAN": 0.0, "PBEsol": 0.0}, "parts_of_PBEsol's_shift_eV": {"initial_state": 0.0, "final_state": 0.0}}], "agreement_of_the_functionals_on_those_shifts": {"margin": 0.1, "all methods": {"on_each_atom's_sign": {"agree": 0, "disagree": 0, "too_close_to_tell": 2}, "on_each_pair's_order": {"agree": 0, "disagree": 0, "too_close_to_tell": 1}}, "r²SCAN against HSE06": {"on_each_atom's_sign": {"agree": 0, "disagree": 0, "too_close_to_tell": 2}, "on_each_pair's_order": {"agree": 0, "disagree": 0, "too_close_to_tell": 1}, "mean_difference": 0.005, "mean_absolute_difference_as_percent_of_the_mean_size": null, "mean_absolute_difference_in_changes_between_atoms_as_percent_of_their_mean_size": null}, "PBEsol against HSE06": {"on_each_atom's_sign": {"agree": 0, "disagree": 0, "too_close_to_tell": 2}, "on_each_pair's_order": {"agree": 0, "disagree": 0, "too_close_to_tell": 1}, "mean_difference": 0.0, "mean_absolute_difference_as_percent_of_the_mean_size": null, "mean_absolute_difference_in_changes_between_atoms_as_percent_of_their_mean_size": null}}, "PBEsol's initial-state shifts of all the P atoms, with no hole": [{"layer": "In₀.₅Ga₀.₅P", "bonded_to": "three Ga and one In", "atoms": 16, "mean_eV": 0.09, "range_eV": [0.09, 0.09]}, {"layer": "In₀.₅Ga₀.₅P", "bonded_to": "two Ga and two In", "atoms": 32, "mean_eV": 0.0, "range_eV": [0.0, 0.0]}], "median minutes for one hole on 32 CPUs, with each functional starting from the last one's orbitals": {"PBEsol": 7.1, "r²SCAN": 12.3, "HSE06": 57.9}, "run_times": ["single points of the ground state in VASP, in PBEsol, then r²SCAN, then HSE06 (192 atoms): 3,134 s on 32 vCPUs (AMD EPYC).", "single points with a core hole in VASP, in PBEsol, then r²SCAN, then HSE06, 2 runs (192 atoms): 4,368 to 4,913 s each on 32 vCPUs (AMD EPYC)."]}